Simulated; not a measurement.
{"formula": "C12H15N3O7S", "space_group": "P2_1", "property": "relaxed structure and formation energy", "method": {"name": "r²SCAN+rVV10", "program": "dft", "known_error": "On molecular and organic crystals with hydrogen in our tests, none with a Hubbard U, it put 14 formation energies 0.1 eV per atom below their measured enthalpies, and made volumes 5% too small, on average. Its competing phases and elements may have used any of our builds. Put on one zero, their energies agreed within 0.13 meV per atom in nine of ten, but about one magnetic run in fifty ended in another state."}, "notes": ["The hull is built from a list of measured and predicted phases of these elements, in the same method. Most of those were relaxed by a learned potential and then loosely by DFT, which in a few left the potential's cell as it was.", "The formation energy leaves out zero-point energy, which matters with so much hydrogen, and in our tests those of compounds rich in N–H bonds lay 0.06 to 0.19 eV per atom below their measured enthalpies.", "The cohesive energy is relative to free atoms, and not to free molecules.", "An organic compound can lie far above the hull and still keep, since its bonds change only over high barriers.", "The groups are judged by their atoms' distances, and leave out bonds to metals.", "A label such as C1 counts that element's sites, in the structure's order.", "The formation energy is relative to graphite, H₂ molecules, O₂ molecules, N₂ molecules and orthorhombic S₈.", "Our list of phases has no other structure of this formula, so none was compared.", "In a crystal of molecules, the gap in r²SCAN+rVV10 was typically 35 to 45% narrower than by G₀W₀ in our tests."], "structure": {"cell": {"a": 6.458, "b": 12.804, "c": 8.466, "beta": 104.4}, "sites": [["C", "2a", 0.0976, 0, 0.502], ["C", "2a", 0.0974, 0.9075, 0.417], ["C", "2a", 0.1424, 0.0029, 0.6704], ["C", "2a", 0.1482, 0.8155, 0.5061], ["C", "2a", 0.1913, 0.9098, 0.7572], ["C", "2a", 0.2696, 0.2906, 0.184], ["C", "2a", 0.279, 0.3946, 0.1337], ["C", "2a", 0.3111, 0.2656, 0.3476], ["C", "2a", 0.3282, 0.4731, 0.2485], ["C", "2a", 0.3603, 0.3447, 0.4649], ["C", "2a", 0.368, 0.4494, 0.4151], ["C", "2a", 0.4023, 0.3205, 0.639], ["H", "2a", 0.0652, 0.9049, 0.2854], ["H", "2a", 0.0623, 0.0723, 0.4347], ["H", "2a", 0.1145, 0.7168, 0.3152], ["H", "2a", 0.113, 0.6057, 0.8476], ["H", "2a", 0.1431, 0.0751, 0.7361], ["H", "2a", 0.2162, 0.7486, 0.7336], ["H", "2a", 0.2291, 0.6598, 0.5031], ["H", "2a", 0.2484, 0.4128, 0.0049], ["H", "2a", 0.2358, 0.9682, 0.9879], ["H", "2a", 0.2821, 0.836, 0.9797], ["H", "2a", 0.3069, 0.1853, 0.3864], ["H", "2a", 0.3363, 0.5541, 0.2129], ["H", "2a", 0.3619, 0.6263, 0.897], ["H", "2a", 0.3938, 0.2111, 0.7906], ["H", "2a", 0.4341, 0.494, 0.6338], ["O", "2a", 0.0211, 0.2298, 0.9106], ["O", "2a", 0.1577, 0.0965, 0.1178], ["O", "2a", 0.236, 0.6235, 0.8053], ["O", "2a", 0.3947, 0.176, 0.9713], ["O", "2a", 0.3819, 0.2211, 0.6713], ["O", "2a", 0.4102, 0.5269, 0.5236], ["O", "2a", 0.4527, 0.3877, 0.7467], ["N", "2a", 0.154, 0.7214, 0.4385], ["N", "2a", 0.1929, 0.8197, 0.672], ["N", "2a", 0.2376, 0.9035, 0.9197], ["S", "2a", 0.2028, 0.1914, 0.0357]], "relaxed_in": "r²SCAN+rVV10", "before_relaxation": {"source": "a measured one from the Crystallography Open Database", "space_group": "P2_1", "cell": {"a": 6.756, "b": 13.085, "c": 8.478, "beta": 105}, "sites": [["C", "2a", 0.1034, 0, 0.4959], ["C", "2a", 0.104, 0.9097, 0.4141], ["C", "2a", 0.1466, 0.0047, 0.664], ["C", "2a", 0.1536, 0.8207, 0.5036], ["C", "2a", 0.1953, 0.9157, 0.7528], ["C", "2a", 0.2625, 0.2949, 0.1868], ["C", "2a", 0.274, 0.3962, 0.1355], ["C", "2a", 0.3039, 0.2726, 0.351], ["C", "2a", 0.3231, 0.4737, 0.2484], ["C", "2a", 0.3555, 0.3503, 0.4667], ["C", "2a", 0.3628, 0.4514, 0.4154], ["C", "2a", 0.3944, 0.3273, 0.6433], ["H", "2a", 0.0689, 0.9083, 0.2984], ["H", "2a", 0.0707, 0.0616, 0.4345], ["H", "2a", 0.134, 0.7263, 0.324], ["H", "2a", 0.143, 0.6083, 0.833], ["H", "2a", 0.1446, 0.0681, 0.719], ["H", "2a", 0.206, 0.7743, 0.714], ["H", "2a", 0.213, 0.6823, 0.486], ["H", "2a", 0.2476, 0.411, 0.0218], ["H", "2a", 0.249, 0.9643, 0.965], ["H", "2a", 0.277, 0.8563, 0.941], ["H", "2a", 0.2959, 0.2042, 0.3882], ["H", "2a", 0.3309, 0.5427, 0.2139], ["H", "2a", 0.347, 0.6413, 0.887], ["H", "2a", 0.389, 0.2203, 0.786], ["H", "2a", 0.408, 0.5043, 0.603], ["O", "2a", 0.0197, 0.2344, 0.9163], ["O", "2a", 0.1483, 0.1065, 0.1229], ["O", "2a", 0.2491, 0.6347, 0.8131], ["O", "2a", 0.3716, 0.1805, 0.9746], ["O", "2a", 0.3719, 0.2304, 0.6752], ["O", "2a", 0.406, 0.5304, 0.5209], ["O", "2a", 0.4441, 0.3927, 0.7487], ["N", "2a", 0.1615, 0.7283, 0.4379], ["N", "2a", 0.1979, 0.8268, 0.6697], ["N", "2a", 0.2403, 0.9105, 0.9169], ["S", "2a", 0.193, 0.1976, 0.0397]]}}, "values": {"formation_energy_eV_per_atom": -0.484, "energy_above_hull_meV_per_atom": 154, "cohesive_energy_eV_per_atom": 4.83, "band_gap_eV": 2.75, "gap_is_direct": true, "least_direct_gap_eV": 2.75, "density_g_per_cm3": 1.69, "volume_Å3_per_atom": 8.92, "magnetic_order": "none", "covalent_groups_of_non_metals_per_formula_unit": {"C5H8N3": 1, "C7H5O6S": 1, "H2O": 1}, "dimensions_of_bonding": 0, "is_polar": true, "nearest_neighbours_Å": {"H–O": 0.97, "H–N": 1.01, "C–H": 1.08, "C–O": 1.24, "C–N": 1.34, "C–C": 1.38, "O–S": 1.46}, "neighbours": {"C1, C2, C3, C7, C8 and C9": "1 H at 1.08 Å and 2 C at 1.38 to 1.40 Å (C–C–C 118 to 122°)", "C4 and C5": "2 N at 1.34 to 1.36 Å and 1 C at 1.39 Å", "C6": "2 C at 1.38 and 1.40 Å (121° apart) and 1 S at 1.76 Å", "C10": "3 C (1 at 1.40, 1 at 1.41 and 1 at 1.46 Å)", "C11": "1 O at 1.33 Å and 2 C at 1.40 and 1.41 Å", "C12": "2 O at 1.24 and 1.32 Å (123° apart) and 1 C at 1.46 Å", "H1, H2, H5, H8, H11 and H12": "1 C at 1.08 Å", "H3": "1 N at 1.01 Å, facing 1 O at 1.90 Å (N–H···O 165°)", "H4 and H13": "1 O at 0.97 to 0.98 Å, facing 1 O at 1.80 to 1.85 Å (O–H···O 159 to 164°)", "H6": "1 N at 1.04 Å, facing 1 O at 1.71 Å (N–H···O 171°)", "H7 and H9": "1 N at 1.01 Å, facing 1 O at 2.05 to 2.11 Å (N–H···O 152 to 167°)", "H10": "1 N at 1.01 Å, facing 1 O at 2.73 Å (N–H···O 117°, beyond van der Waals contact)", "H14 and H15": "1 O at 1.00 Å, facing 1 O at 1.59 to 1.65 Å (O–H···O 149 to 170°)", "O1, O2 and O4": "1 S at 1.46 to 1.49 Å", "O3": "2 H at 0.97 and 0.98 Å (108° apart)", "O5 and O6": "1 H at 1.00 Å and 1 C at 1.32 to 1.33 Å", "O7": "1 C at 1.24 Å", "N1 and N3": "2 H at 1.01 Å (117 to 118° apart) and 1 C at 1.34 Å", "N2": "1 H at 1.04 Å and 2 C at 1.36 Å (C–N–C 123°)", "S": "3 O (2 at 1.46 and 1 at 1.49 Å) and 1 C at 1.76 Å"}, "lowest_mixture_of_other_formulas": [{"formula": "(NH4)2SO4", "space_group": "Pna2_1", "share_of_atoms": 0.395, "formation_energy_eV_per_atom": -0.92, "structure_is_from": "the Materials Project"}, {"formula": "C", "share_of_atoms": 0.303}, {"formula": "(NH4)2CO3·H2O", "space_group": "Pnma", "share_of_atoms": 0.224, "formation_energy_eV_per_atom": -0.855, "structure_is_from": "OQMD"}, {"formula": "H2O", "space_group": "R-3", "share_of_atoms": 0.079, "formation_energy_eV_per_atom": -1.067, "structure_is_from": "the Materials Project"}], "energy_above_that_mixture_meV_per_atom": 154}, "measured": ["Measured at 297 K: a = 6.756 Å, b = 13.085 Å, c = 8.478 Å and β = 105.00° (Acta Crystallographica C, 2005; COD 2015093). The relaxed volume is 6.3% smaller. In the measured cell, the relaxed fractional coordinates put every atom but H within 0.17 Å of its measured place, and every H within 0.38 Å. A measured place of H is often rough, above all where it was found with X-rays, which hardly see H and put it too near the atom that it is bonded to."], "notes_on_the_results": {"notes": ["DFT reaches this structure both by itself and after a learned potential has taken the relaxation's first steps. No distortion of lower symmetry was looked for, except any that an order of spins or orbitals brings, so the crystal may be unstable against one.", "Its volume ends 6% smaller than in the measured structure from which it began. The calculation leaves out thermal and zero-point expansion.", "The strongest bonds, judged by their lengths, form separate C₇H₅O₆S, C₅H₈N₃ and H₂O groups, and the shortest contact between those is H–O at 1.59 Å. That joins two of one kind of part, and not parts of different kinds. Between atoms other than H it is O–O at 2.59 Å.", "No moments survive from a start with parallel spins.", "The band gap is direct, at the zone-boundary point k = (0.5, 0, 0). Here k is in the reciprocal axes of the conventional cell."]}, "run_times": {"relaxation_and_ground_state": ["The learned potential PET-MAD, first guess at the structure, which DFT may not use (76 atoms): 42 s on 4 vCPUs (Intel Xeon).", "r²SCAN+rVV10 single point, 2 runs (76 atoms, 12 k-points, spin-polarised): 27 to 37 s each on 16 vCPUs (Intel Xeon).", "r²SCAN+rVV10 relaxation, 4 runs (76 atoms): from 14 s (12 k-points, 5 steps) to 41 s (12 k-points, 11 steps) on 16 vCPUs, summing to 1.8 min.", "r²SCAN+rVV10 single point with band energies, 3 runs (76 atoms, 20 k-points): from 12 s (bands at 10 k-points) to 73 s (bands at 70 k-points) on 16 vCPUs, summing to 2.4 min.", "Together these used 87 vCPU-minutes."]}}